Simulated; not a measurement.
{"material": "amorphous SiO₂/largely crystalline HfO₂ with an oxide layer of 50% B and 50% Y", "family": "dipole layers between amorphous silica and largely crystalline hafnia", "design": {"dopant": "B", "codopant": "Y", "share": 50}, "added_cations_1e14_per_cm2": {"B": 3.63, "Y": 3.63}, "method": "Learned potentials made this structure. NEP89 quenched the two films, and PET-MAD relaxed them, and then, with every mass set to 25 u, melted the middle of the stack at 5000 K, held it at 3200 K for 4.5 ps, cooled it to 1400 K in 9 ps and then to 100 K, and relaxed it. r²SCAN at 500 eV (PAW, Γ point, dipole correction) then relaxed it for up to 12 steps, towards 0.12 eV/Å. Atoms tagged 0 stayed where the potentials put them, and those tagged 2 moved as one body. The undoped stacks' and crystalline oxides' values were calculated beforehand in the DFT code, with the same PAW files. A threshold shift is the vacuum step of a blank, which is the same stack with a layer of HfO₂, less this stack's.", "check_against_measurements": "This method missed its check: for six elements, differences between mean shifts were 0.32 V off, where 0.25 was allowed and predicting no change gives 0.44. That supports a large change's direction, and not its size. The other quantities are unchecked. No measured shift was compared for B. Measured with Y alone, in other stacks: −0.14 V for 0.1 nm of its oxide, and −0.22 V for 0.7 nm (Zheng et al., IEEE Transactions on Electron Devices, 2022).", "limits": "There is no silicon channel, gate metal or fixed charge, and the layer was put at the interface by hand. The potentials have no explicit long-range electrostatics. PET-MAD's energies favour large dipoles more than r²SCAN's do, so it probably exaggerates differences between layers. The slab's free faces can set its gap. The melt's height is fixed by an assumed volume for each oxide, which the added thickness mostly repeats.", "note": "This is one small glass. Its step scatters from glass to glass by 0.6 to 1.2 V, depending on the layer, so only the mean of many is a prediction. A state's shares are as the DFT code divides it among the atoms, and another division would give other shares.", "zero_of_the_shifts": "The blank only adds HfO₂ to HfO₂, which should shift nothing, yet its vacuum step lies 0.26 ± 0.05 V from that of the stack with no layer, for an unknown cause. So the zero of these shifts is unsure by about that much, and those from the blank were mostly more negative than the measured ones. This layer's mean shift is negative from the blank and positive from the stack with no layer, so the calculation doesn't show which way it moves a threshold.", "threshold_shift_of_all_cells_V": {"mean": -0.194, "standard_error": 0.08, "cells": 128, "mean_from_the_stack_with_no_layer": 0.071}, "r2SCAN": {"vacuum_step_hafnia_less_silica_eV": -0.497, "slab_gap_eV": 3.783, "highest_filled_state_shares": {"O": 0.95, "Si": 0.0, "Hf": 0.04, "Y": 0.01, "B": 0.0}, "lowest_empty_state_shares": {"O": 0.45, "Si": 0.0, "Hf": 0.55, "Y": 0.0, "B": 0.0}, "threshold_shift_V": -0.779, "largest_force_left_eV_per_angstrom": 0.086, "dopants": {"B": {"effective_coordination_number": 2.97, "oxygen_bond_angstrom": 1.375, "share_of_its_oxygens_on_Si": 0.33, "share_of_its_oxygens_on_Hf": 0.58}, "Y": {"effective_coordination_number": 5.13, "oxygen_bond_angstrom": 2.264, "share_of_its_oxygens_on_Si": 0.37, "share_of_its_oxygens_on_Hf": 0.74}}, "Si_O_Si_bridges": 43, "oxygens_on_one_Si": 10, "O_O_bonds": 0}, "structure_from_the_learned_potentials": {"cell_angstrom": [10.5, 10.5, 29.0], "elements": "O O O O O O Si O Si Si Si O O O O O Si Si Si O O O O O O Si Si Si O O O Si O O O O Si O O O O Si O O O O Si Si O O Si Si O O Si O O O O O Si Si Si Si O O O Si O O O Si O O Hf O O Hf Hf Hf O O O Hf O O O O Hf O O O Hf O O Hf O O O O Hf O Hf O O Hf O O O O O O Hf Hf Hf O Hf Hf O O O Hf Hf O Hf O O O Hf O Hf O O O O O O O O Hf Hf O O Hf Y B Y Y O O Y O O O O O O O B B O B O O", "tags": "01000110010010111010110110011101111010000110111101110000110000011010101022221112112112212212212122211122122221112211111112221112121121212122221111111111111111111111", "positions_angstrom": [[2.609, 7.785, 8.252], [5.943, 6.183, 11.889], [5.663, 5.964, 8.469], [4.306, 8.141, 6.303], [8.296, 1.01, 6.14], [7.667, 8.111, 11.903], [8.831, 0.226, 13.933], [8.242, 5.737, 7.464], [5.286, 4.387, 8.402], [9.925, 4.611, 11.532], [10.488, 8.053, 6.417], [6.395, 3.799, 7.393], [3.539, 2.516, 11.873], [2.153, 3.563, 5.683], [4.958, 3.696, 9.856], [1.115, 9.856, 9.458], [1.825, 6.145, 10.916], [8.825, 5.439, 5.977], [1.277, 8.28, 9.058], [3.838, 4.085, 7.74], [4.4, 1.185, 9.81], [4.467, 8.189, 12.827], [0.274, 1.742, 5.973], [4.134, 5.924, 13.958], [7.973, 0.016, 12.572], [6.728, 1.001, 6.47], [0.624, 3.317, 6.218], [4.369, 1.845, 13.095], [7.669, 6.774, 9.782], [9.066, 9.666, 10.257], [6.477, 1.127, 8.098], [5.61, 0.31, 9.219], [0.761, 5.463, 11.953], [6.518, 10.164, 10.404], [3.314, 6.204, 11.495], [6.797, 8.0, 7.488], [1.145, 3.921, 9.253], [1.538, 8.068, 5.9], [9.853, 0.628, 8.168], [2.889, 5.972, 6.228], [6.051, 10.086, 6.046], [4.266, 9.427, 13.864], [2.252, 2.797, 9.691], [4.785, 4.361, 5.324], [3.403, 1.901, 14.473], [1.916, 5.314, 9.53], [3.778, 2.602, 10.268], [10.215, 0.161, 9.685], [9.567, 6.902, 5.679], [10.21, 4.104, 10.02], [7.786, 9.602, 11.255], [7.44, 6.594, 11.374], [9.976, 4.324, 5.648], [4.895, 9.647, 8.368], [7.15, 6.618, 8.281], [6.222, 2.207, 5.486], [7.78, 0.865, 15.026], [1.249, 7.593, 10.518], [7.487, 4.775, 5.214], [0.604, 3.731, 7.772], [3.409, 4.463, 6.206], [5.507, 8.925, 7.05], [6.265, 3.812, 5.772], [4.482, 6.591, 12.524], [4.474, 0.227, 12.92], [0.049, 7.833, 8.069], [9.859, 3.202, 12.324], [2.859, 7.511, 6.668], [8.574, 5.488, 11.812], [9.984, 9.557, 6.068], [9.722, 9.61, 14.664], [9.77, 0.587, 6.561], [8.967, 3.602, 21.772], [1.974, 8.853, 21.778], [7.217, 10.267, 22.257], [3.717, 1.207, 23.786], [1.608, 1.747, 18.941], [5.525, 9.279, 19.653], [2.063, 3.856, 19.277], [5.469, 2.354, 23.36], [8.512, 4.204, 17.446], [3.04, 1.067, 16.589], [3.722, 8.898, 23.737], [2.421, 7.266, 20.118], [5.428, 9.25, 15.003], [1.97, 6.132, 21.969], [7.22, 6.458, 23.781], [0.882, 9.801, 16.827], [7.219, 5.017, 22.256], [1.97, 3.604, 21.774], [9.316, 2.257, 19.259], [5.472, 3.6, 21.773], [3.718, 10.266, 22.26], [9.506, 7.479, 18.422], [8.969, 8.851, 21.775], [2.389, 8.404, 16.569], [0.22, 6.458, 23.783], [5.468, 0.88, 21.971], [7.219, 1.208, 23.782], [10.386, 1.845, 16.401], [8.777, 8.864, 19.522], [0.536, 4.097, 18.001], [8.968, 2.355, 23.357], [3.72, 3.649, 23.731], [7.328, 5.014, 20.113], [1.971, 7.602, 23.361], [1.969, 0.881, 21.97], [0.218, 1.209, 23.784], [3.721, 6.456, 23.782], [5.43, 5.254, 17.881], [5.294, 10.223, 17.894], [1.888, 7.861, 18.43], [0.219, 10.268, 22.26], [3.719, 5.017, 22.255], [10.155, 3.859, 16.216], [8.677, 3.786, 14.718], [5.672, 6.026, 19.653], [2.749, 5.456, 15.476], [4.605, 4.296, 15.93], [0.443, 5.024, 20.193], [5.736, 2.606, 13.286], [5.47, 7.604, 23.357], [1.969, 2.354, 23.359], [0.218, 8.899, 23.735], [9.163, 4.19, 19.286], [3.765, 10.298, 20.116], [3.437, 5.368, 20.123], [8.969, 0.878, 21.969], [3.475, 1.11, 18.614], [5.467, 8.852, 21.772], [6.754, 10.183, 16.408], [7.211, 10.14, 20.187], [5.47, 6.129, 21.967], [7.051, 5.436, 14.688], [7.217, 8.9, 23.732], [10.385, 10.048, 19.895], [7.219, 3.651, 23.733], [5.32, 1.468, 15.93], [0.216, 3.65, 23.73], [0.219, 5.018, 22.256], [8.97, 7.604, 23.36], [8.97, 6.13, 21.969], [8.542, 10.148, 17.786], [10.257, 0.865, 18.304], [1.166, 0.629, 15.113], [3.984, 1.502, 15.695], [9.62, 7.961, 16.337], [5.83, 6.981, 15.557], [9.341, 5.929, 15.397], [10.319, 1.327, 10.852], [6.564, 3.174, 15.095], [3.901, 7.125, 16.409], [3.934, 2.869, 19.07], [4.277, 7.645, 19.762], [1.354, 7.016, 15.735], [7.384, 8.303, 16.27], [3.021, 4.798, 17.523], [1.348, 4.179, 15.149], [4.38, 4.684, 17.227], [8.372, 5.143, 14.875], [6.772, 7.67, 19.312], [10.088, 1.891, 12.093], [2.832, 9.464, 14.682], [10.118, 1.141, 13.295]]}, "structure_after_r2SCAN": {"cell_angstrom": [10.5, 10.5, 29.0], "elements": "O O O O O O Si O Si Si Si O O O O O Si Si Si O O O O O O Si Si Si O O O Si O O O O Si O O O O Si O O O O Si Si O O Si Si O O Si O O O O O Si Si Si Si O O O Si O O O Si O O Hf O O Hf Hf Hf O O O Hf O O O O Hf O O O Hf O O Hf O O O O Hf O Hf O O Hf O O O O O O Hf Hf Hf O Hf Hf O O O Hf Hf O Hf O O O Hf O Hf O O O O O O O O Hf Hf O O Hf Y B Y Y O O Y O O O O O O O B B O B O O", "tags": "01000110010010111010110110011101111010000110111101110000110000011010101022221112112112212212212122211122122221112211111112221112121121212122221111111111111111111111", "positions_angstrom": [[2.609, 7.785, 8.252], [6.094, 6.153, 11.783], [5.663, 5.964, 8.469], [4.306, 8.141, 6.303], [8.296, 1.01, 6.14], [7.775, 8.137, 11.888], [9.195, 0.272, 13.822], [8.242, 5.737, 7.464], [5.286, 4.387, 8.402], [10.068, 4.657, 11.514], [10.488, 8.053, 6.417], [6.395, 3.799, 7.393], [3.673, 2.534, 11.907], [2.153, 3.563, 5.683], [4.994, 3.701, 9.853], [1.187, 9.864, 9.407], [1.949, 6.176, 10.897], [8.825, 5.439, 5.977], [1.282, 8.277, 9.051], [3.838, 4.085, 7.74], [4.464, 1.176, 9.849], [4.838, 8.238, 12.751], [0.274, 1.742, 5.973], [4.389, 5.957, 13.846], [8.227, 0.041, 12.532], [6.728, 1.001, 6.47], [0.624, 3.317, 6.218], [4.664, 1.902, 13.039], [7.745, 6.815, 9.741], [9.184, 9.657, 10.24], [6.477, 1.127, 8.098], [5.652, 0.289, 9.232], [0.942, 5.435, 11.951], [6.629, 10.168, 10.384], [3.441, 6.392, 11.435], [6.797, 8.0, 7.488], [1.236, 3.948, 9.231], [1.538, 8.068, 5.9], [9.853, 0.628, 8.168], [2.889, 5.972, 6.228], [6.051, 10.086, 6.046], [4.701, 9.499, 13.772], [2.317, 2.804, 9.707], [4.785, 4.361, 5.324], [3.808, 1.898, 14.486], [2.05, 5.321, 9.518], [3.841, 2.599, 10.292], [10.295, 0.173, 9.652], [9.567, 6.902, 5.679], [10.315, 4.186, 9.993], [7.91, 9.625, 11.24], [7.581, 6.625, 11.332], [9.976, 4.324, 5.648], [4.895, 9.647, 8.368], [7.15, 6.618, 8.281], [6.222, 2.207, 5.486], [8.225, 0.977, 14.936], [1.244, 7.574, 10.5], [7.487, 4.775, 5.214], [0.604, 3.731, 7.772], [3.409, 4.463, 6.206], [5.507, 8.925, 7.05], [6.265, 3.812, 5.772], [4.676, 6.654, 12.436], [4.846, 0.299, 12.809], [0.049, 7.833, 8.069], [9.936, 3.225, 12.253], [2.859, 7.511, 6.668], [8.747, 5.566, 11.765], [9.984, 9.557, 6.068], [10.108, 9.664, 14.529], [9.77, 0.587, 6.561], [9.714, 3.656, 21.701], [2.722, 8.907, 21.708], [7.965, 10.32, 22.186], [4.465, 1.261, 23.715], [2.255, 1.773, 18.853], [6.232, 9.323, 19.596], [2.754, 3.883, 19.186], [6.216, 2.408, 23.289], [9.161, 4.426, 17.485], [3.588, 0.864, 16.547], [4.47, 8.952, 23.666], [3.128, 7.297, 20.046], [5.911, 9.361, 14.863], [2.718, 6.185, 21.898], [7.968, 6.511, 23.71], [1.307, 9.835, 16.669], [7.966, 5.07, 22.185], [2.717, 3.657, 21.704], [9.911, 2.31, 19.142], [6.22, 3.654, 21.702], [4.466, 10.32, 22.189], [10.159, 7.541, 18.314], [9.716, 8.905, 21.704], [2.925, 8.555, 16.514], [0.968, 6.511, 23.712], [6.215, 0.933, 21.9], [7.967, 1.262, 23.711], [10.938, 1.918, 16.301], [9.458, 8.915, 19.445], [1.193, 4.085, 17.934], [9.716, 2.408, 23.286], [4.468, 3.703, 23.66], [8.028, 5.076, 20.058], [2.719, 7.656, 23.29], [2.717, 0.935, 21.9], [0.966, 1.263, 23.713], [4.469, 6.509, 23.711], [6.04, 5.426, 17.752], [5.927, 10.256, 17.827], [2.634, 8.138, 18.435], [0.967, 10.322, 22.189], [4.467, 5.07, 22.184], [10.675, 3.944, 16.197], [9.1, 3.813, 14.782], [6.373, 6.067, 19.572], [3.198, 5.568, 15.468], [5.153, 4.447, 15.824], [1.193, 5.12, 20.111], [6.015, 2.71, 13.127], [6.218, 7.657, 23.286], [2.717, 2.408, 23.288], [0.966, 8.953, 23.664], [9.864, 4.255, 19.27], [4.5, 10.374, 20.069], [4.171, 5.392, 20.044], [9.717, 0.932, 21.898], [4.12, 1.114, 18.546], [6.215, 8.905, 21.701], [7.312, 10.243, 16.339], [7.914, 10.195, 20.116], [6.218, 6.182, 21.896], [7.542, 5.515, 14.539], [7.964, 8.954, 23.661], [11.05, 10.111, 19.77], [7.967, 3.704, 23.662], [5.79, 1.563, 15.875], [0.964, 3.704, 23.659], [0.967, 5.072, 22.186], [9.718, 7.657, 23.289], [9.718, 6.184, 21.898], [9.133, 10.182, 17.678], [10.872, 0.929, 18.203], [1.575, 0.642, 14.974], [4.457, 1.456, 15.665], [10.139, 8.032, 16.236], [6.336, 7.08, 15.409], [9.833, 5.988, 15.287], [10.428, 1.398, 10.734], [6.954, 3.254, 14.906], [4.424, 7.267, 16.278], [4.592, 2.888, 18.921], [4.982, 7.688, 19.777], [1.846, 7.115, 15.796], [7.873, 8.366, 16.162], [3.634, 4.915, 17.482], [1.831, 4.289, 15.098], [4.984, 4.84, 17.122], [8.845, 5.193, 14.828], [7.465, 7.72, 19.246], [10.268, 1.941, 11.987], [3.266, 9.514, 14.564], [10.45, 1.176, 13.148]]}, "run_times": ["melt and quench of 2 cells with the learned potential PET-MAD, 64 runs (164 atoms): 2,114 to 5,485 s each on 4 vCPUs (AMD EPYC, Intel Xeon).", "r²SCAN relaxation, 128 runs (164 atoms): 118 to 1,173 s each on 16 vCPUs (AMD EPYC, Intel Xeon).", "HSE06 single point, 4 runs (164 atoms): 602 to 1,145 s each on 16 vCPUs (Intel Xeon)."]}